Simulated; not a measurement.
{"series": "The cleavage of B2 FeAl", "what_changes": "the plane", "about": "These values are gathered from the members' own records, and the series may have further members that aren't given here. A pair of members is compared in the methods that have both. The methods disagree on it if two put it in opposite orders, each by more than any stated margin, and it's otherwise too close to tell if one is within that margin. Signs are counted likewise. A percentage is null where the mean size is within the margin. Agreement between methods doesn't show that they're right.", "quantities": [{"quantity": "the lowest relaxed work of separation, in J/m²", "methods_and_checks": ["The work of separation is the energy to part the crystal at a cut, per unit area, and so is the sum of the two new faces' energies. The rigid one moves the two sides apart with no atom relaxed, and the traction is its slope with the opening. r²SCAN relaxed a member in VASP 6.6.1 (a patched build), and any other functional is a single point on its structures, strained to its own lattice but for HSE06 and r²SCAN+rVV10. The main method missed its check against published measurements, most of them taken from abstracts or at second hand: Griffith's toughness was off by 64% (1.3 MPa√m) at the median of 12 measured planes of metallic crystals, and too low in 9, as plastic flow adds to the real one, and the order was right in 60% of the pairs whose measurements differ by over 30%. The plane of lowest toughness was one that is seen to cleave most readily in 36 of 47 crystals."], "members": [{"member": "(1 0 0)", "note": "r²SCAN gives the unstrained FeAl moments of up to 0.84 μB, which lower it by 41 meV an atom. It isn't a ferromagnet, so that was taken as the functional's error, and its own atoms were given no moments.", "r2SCAN": 5.6, "PBEsol": 5.75, "RPBE": 4.79, "r2SCAN+rVV10": 6.11}, {"member": "(1 1 0)", "note": "r²SCAN gives the unstrained FeAl moments of up to 0.84 μB, which lower it by 41 meV an atom. It isn't a ferromagnet, so that was taken as the functional's error, and its own atoms were given no moments.", "r2SCAN": 5.0, "PBEsol": 5.07, "RPBE": 4.23, "r2SCAN+rVV10": 5.5}, {"member": "(1 1 1)", "note": "r²SCAN gives the unstrained FeAl moments of up to 0.84 μB, which lower it by 41 meV an atom. It isn't a ferromagnet, so that was taken as the functional's error, and its own atoms were given no moments.", "r2SCAN": 5.59, "PBEsol": 5.67, "RPBE": 4.75, "r2SCAN+rVV10": 6.11}, {"member": "(2 1 1)", "note": "r²SCAN gives the unstrained FeAl moments of up to 0.84 μB, which lower it by 41 meV an atom. It isn't a ferromagnet, so that was taken as the functional's error, and its own atoms were given no moments.", "r2SCAN": 5.26, "PBEsol": 5.35, "RPBE": 4.48, "r2SCAN+rVV10": 5.77}], "agreement": {"margin": 0.03, "all methods": {"on_each_member's_sign": {"agree": 4, "disagree": 0}, "on_each_pair's_order": {"agree": 5, "disagree": 0, "too_close_to_tell": 1}}, "PBEsol against r2SCAN": {"on_each_member's_sign": {"agree": 4, "disagree": 0}, "on_each_pair's_order": {"agree": 5, "disagree": 0, "too_close_to_tell": 1}, "mean_difference": 0.0975, "mean_absolute_difference_as_percent_of_the_mean_size": 1.8, "mean_absolute_difference_in_changes_between_members_as_percent_of_their_mean_size": 11.7}, "RPBE against r2SCAN": {"on_each_member's_sign": {"agree": 4, "disagree": 0}, "on_each_pair's_order": {"agree": 5, "disagree": 0, "too_close_to_tell": 1}, "mean_difference": -0.8, "mean_absolute_difference_as_percent_of_the_mean_size": 14.9, "mean_absolute_difference_in_changes_between_members_as_percent_of_their_mean_size": 11.3}, "r2SCAN+rVV10 against r2SCAN": {"on_each_member's_sign": {"agree": 4, "disagree": 0}, "on_each_pair's_order": {"agree": 5, "disagree": 0, "too_close_to_tell": 1}, "mean_difference": 0.51, "mean_absolute_difference_as_percent_of_the_mean_size": 9.5, "mean_absolute_difference_in_changes_between_members_as_percent_of_their_mean_size": 2.8}}}, {"quantity": "the rigid work of separation, in J/m²", "methods_and_checks": ["The work of separation is the energy to part the crystal at a cut, per unit area, and so is the sum of the two new faces' energies. The rigid one moves the two sides apart with no atom relaxed, and the traction is its slope with the opening. r²SCAN relaxed a member in VASP 6.6.1 (a patched build), and any other functional is a single point on its structures, strained to its own lattice but for HSE06 and r²SCAN+rVV10. The main method missed its check against published measurements, most of them taken from abstracts or at second hand: Griffith's toughness was off by 64% (1.3 MPa√m) at the median of 12 measured planes of metallic crystals, and too low in 9, as plastic flow adds to the real one, and the order was right in 60% of the pairs whose measurements differ by over 30%. The plane of lowest toughness was one that is seen to cleave most readily in 36 of 47 crystals."], "members": [{"member": "(1 0 0)", "note": "r²SCAN gives the unstrained FeAl moments of up to 0.84 μB, which lower it by 41 meV an atom. It isn't a ferromagnet, so that was taken as the functional's error, and its own atoms were given no moments.", "r2SCAN": 6.31, "PBEsol": 6.38, "RPBE": 5.35, "r2SCAN+rVV10": 6.83}, {"member": "(1 1 0)", "note": "r²SCAN gives the unstrained FeAl moments of up to 0.84 μB, which lower it by 41 meV an atom. It isn't a ferromagnet, so that was taken as the functional's error, and its own atoms were given no moments.", "r2SCAN": 5.28, "PBEsol": 5.33, "RPBE": 4.39, "r2SCAN+rVV10": 5.8}, {"member": "(1 1 1)", "note": "r²SCAN gives the unstrained FeAl moments of up to 0.84 μB, which lower it by 41 meV an atom. It isn't a ferromagnet, so that was taken as the functional's error, and its own atoms were given no moments.", "r2SCAN": 6.87, "PBEsol": 6.85, "RPBE": 5.75, "r2SCAN+rVV10": 7.4}, {"member": "(2 1 1)", "note": "r²SCAN gives the unstrained FeAl moments of up to 0.84 μB, which lower it by 41 meV an atom. It isn't a ferromagnet, so that was taken as the functional's error, and its own atoms were given no moments.", "r2SCAN": 6.15, "PBEsol": 6.21, "RPBE": 5.14, "r2SCAN+rVV10": 6.68}], "agreement": {"margin": 0.03, "all methods": {"on_each_member's_sign": {"agree": 4, "disagree": 0}, "on_each_pair's_order": {"agree": 6, "disagree": 0}}, "PBEsol against r2SCAN": {"on_each_member's_sign": {"agree": 4, "disagree": 0}, "on_each_pair's_order": {"agree": 6, "disagree": 0}, "mean_difference": 0.04, "mean_absolute_difference_as_percent_of_the_mean_size": 0.8, "mean_absolute_difference_in_changes_between_members_as_percent_of_their_mean_size": 5.7}, "RPBE against r2SCAN": {"on_each_member's_sign": {"agree": 4, "disagree": 0}, "on_each_pair's_order": {"agree": 6, "disagree": 0}, "mean_difference": -0.995, "mean_absolute_difference_as_percent_of_the_mean_size": 16.2, "mean_absolute_difference_in_changes_between_members_as_percent_of_their_mean_size": 15.0}, "r2SCAN+rVV10 against r2SCAN": {"on_each_member's_sign": {"agree": 4, "disagree": 0}, "on_each_pair's_order": {"agree": 6, "disagree": 0}, "mean_difference": 0.525, "mean_absolute_difference_as_percent_of_the_mean_size": 8.5, "mean_absolute_difference_in_changes_between_members_as_percent_of_their_mean_size": 0.8}}}, {"quantity": "the peak of the rigid traction, in GPa", "methods_and_checks": ["The work of separation is the energy to part the crystal at a cut, per unit area, and so is the sum of the two new faces' energies. The rigid one moves the two sides apart with no atom relaxed, and the traction is its slope with the opening. r²SCAN relaxed a member in VASP 6.6.1 (a patched build), and any other functional is a single point on its structures, strained to its own lattice but for HSE06 and r²SCAN+rVV10. The main method missed its check against published measurements, most of them taken from abstracts or at second hand: Griffith's toughness was off by 64% (1.3 MPa√m) at the median of 12 measured planes of metallic crystals, and too low in 9, as plastic flow adds to the real one, and the order was right in 60% of the pairs whose measurements differ by over 30%. The plane of lowest toughness was one that is seen to cleave most readily in 36 of 47 crystals."], "members": [{"member": "(1 0 0)", "note": "r²SCAN gives the unstrained FeAl moments of up to 0.84 μB, which lower it by 41 meV an atom. It isn't a ferromagnet, so that was taken as the functional's error, and its own atoms were given no moments.", "r2SCAN": 37.7, "PBEsol": 36.5, "RPBE": 31.6, "r2SCAN+rVV10": 38.8}, {"member": "(1 1 0)", "note": "r²SCAN gives the unstrained FeAl moments of up to 0.84 μB, which lower it by 41 meV an atom. It isn't a ferromagnet, so that was taken as the functional's error, and its own atoms were given no moments.", "r2SCAN": 38.2, "PBEsol": 36.7, "RPBE": 31.6, "r2SCAN+rVV10": 39.3}, {"member": "(1 1 1)", "note": "r²SCAN gives the unstrained FeAl moments of up to 0.84 μB, which lower it by 41 meV an atom. It isn't a ferromagnet, so that was taken as the functional's error, and its own atoms were given no moments.", "r2SCAN": 39.8, "PBEsol": 38.1, "RPBE": 32.9, "r2SCAN+rVV10": 40.9}, {"member": "(2 1 1)", "note": "r²SCAN gives the unstrained FeAl moments of up to 0.84 μB, which lower it by 41 meV an atom. It isn't a ferromagnet, so that was taken as the functional's error, and its own atoms were given no moments.", "r2SCAN": 38.5, "PBEsol": 37.2, "RPBE": 32.0, "r2SCAN+rVV10": 39.6}], "agreement": {"margin": 0.3, "all methods": {"on_each_member's_sign": {"agree": 4, "disagree": 0}, "on_each_pair's_order": {"agree": 4, "disagree": 0, "too_close_to_tell": 2}}, "PBEsol against r2SCAN": {"on_each_member's_sign": {"agree": 4, "disagree": 0}, "on_each_pair's_order": {"agree": 4, "disagree": 0, "too_close_to_tell": 2}, "mean_difference": -1.42, "mean_absolute_difference_as_percent_of_the_mean_size": 3.7, "mean_absolute_difference_in_changes_between_members_as_percent_of_their_mean_size": 25.8}, "RPBE against r2SCAN": {"on_each_member's_sign": {"agree": 4, "disagree": 0}, "on_each_pair's_order": {"agree": 4, "disagree": 0, "too_close_to_tell": 2}, "mean_difference": -6.53, "mean_absolute_difference_as_percent_of_the_mean_size": 16.9, "mean_absolute_difference_in_changes_between_members_as_percent_of_their_mean_size": 37.9}, "r2SCAN+rVV10 against r2SCAN": {"on_each_member's_sign": {"agree": 4, "disagree": 0}, "on_each_pair's_order": {"agree": 5, "disagree": 0, "too_close_to_tell": 1}, "mean_difference": 1.1, "mean_absolute_difference_as_percent_of_the_mean_size": 2.9, "mean_absolute_difference_in_changes_between_members_as_percent_of_their_mean_size": 0.0}}}, {"quantity": "Griffith's toughness at its least, in MPa√m", "methods_and_checks": ["The work of separation is the energy to part the crystal at a cut, per unit area, and so is the sum of the two new faces' energies. The rigid one moves the two sides apart with no atom relaxed, and the traction is its slope with the opening. r²SCAN relaxed a member in VASP 6.6.1 (a patched build), and any other functional is a single point on its structures, strained to its own lattice but for HSE06 and r²SCAN+rVV10. The main method missed its check against published measurements, most of them taken from abstracts or at second hand: Griffith's toughness was off by 64% (1.3 MPa√m) at the median of 12 measured planes of metallic crystals, and too low in 9, as plastic flow adds to the real one, and the order was right in 60% of the pairs whose measurements differ by over 30%. The plane of lowest toughness was one that is seen to cleave most readily in 36 of 47 crystals."], "members": [{"member": "(1 0 0)", "note": "r²SCAN gives the unstrained FeAl moments of up to 0.84 μB, which lower it by 41 meV an atom. It isn't a ferromagnet, so that was taken as the functional's error, and its own atoms were given no moments.", "r2SCAN": 1.28}, {"member": "(1 1 0)", "note": "r²SCAN gives the unstrained FeAl moments of up to 0.84 μB, which lower it by 41 meV an atom. It isn't a ferromagnet, so that was taken as the functional's error, and its own atoms were given no moments.", "r2SCAN": 1.21}, {"member": "(1 1 1)", "note": "r²SCAN gives the unstrained FeAl moments of up to 0.84 μB, which lower it by 41 meV an atom. It isn't a ferromagnet, so that was taken as the functional's error, and its own atoms were given no moments.", "r2SCAN": 1.35}, {"member": "(2 1 1)", "note": "r²SCAN gives the unstrained FeAl moments of up to 0.84 μB, which lower it by 41 meV an atom. It isn't a ferromagnet, so that was taken as the functional's error, and its own atoms were given no moments.", "r2SCAN": 1.28}]}]}